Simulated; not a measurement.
{"formula": "LiBaBS3", "space_group": "P2_1/c", "property": "Bader charges", "method": {"name": "r²SCAN, with Bader's analysis of the density", "program": "our DFT code", "known_error": "In our tests on over 100 crystals, our DFT code's and VASP's mean charges of an element differed by 0.01 e in the median, and by about 0.3 e at most, in perchlorates, where our DFT code's match a calculation with all the electrons."}, "notes": ["Sites are numbered by element in the order of the structure's list, and are given only where an element's atoms differ by 0.05 e or more.", "A Bader charge is not an oxidation state: in a salt it's usually smaller, and in an alloy it also counts how the atoms share the space.", "Our own script averages the atoms' charges, and gives any maximum of the density on a bond between two like atoms of a non-metal or metalloid to those atoms.", "The remaining notes are on the crystal's structure and ground state.", "The gap in r²SCAN is typically 20 to 30% too narrow, by our tests."], "structure": {"cell": {"a": 7.616, "b": 8.716, "c": 8.715, "beta": 116.16}, "sites": [["Li", "4e", 0.1146, 0.075, 0.2072], ["Ba", "4e", 0.3139, 0.6315, 0.1894], ["B", "4e", 0.2283, 0.1586, 0.9203], ["S", "4e", 0.0138, 0.1556, 0.7112], ["S", "4e", 0.2857, 0.5158, 0.5475], ["S", "4e", 0.3825, 0.1721, 0.4896]], "relaxed_in": "r²SCAN", "starting_structure": "a measured one from the Crystallography Open Database"}, "values": {"mean_charges_e": {"Li": 0.89, "Ba": 1.55, "B": 1.75, "S": -1.39}, "charges_of_unlike_sites_e": {"S1": -1.43, "S2": -1.4, "S3": -1.36}, "mean_basin_volumes_Å3": {"Li": 3.6, "Ba": 26.7, "B": 4.4, "S": 31.7}}, "ground_state": {"method": "r²SCAN", "program": "our DFT code", "energy_above_hull_meV_per_atom": 0, "magnetic_order": "none"}, "run_times": {"this_property": ["Our DFT code, r²SCAN single point with Bader charges (24 atoms, 90 k-points): 18 s on 16 vCPUs (AMD EPYC)."]}}